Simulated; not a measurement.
{"formula": "Ag2CuSn", "space_group": "F-43m", "property": "orbital make-up of the electronic states", "method": {"name": "r²SCAN, with Löwdin's projections of the states", "program": "our DFT code", "known_error": "In our tests on 61 crystals, our DFT code and VASP agreed within 0.05 eV on a centre and 1 point on a share nine times in ten, but another choice of orbitals often changes a share by 10 to 60% of itself, and typically moves a centre by 0.1 eV, or by 0.3 for an early metal's d and 0.7 for a metal's p."}, "notes": ["Our DFT code projects the states on free atoms' orbitals, made orthogonal by Löwdin's method, and our own script averages over energy, so counts and shares are approximate.", "A shell's centre is the mean energy of the middle 80% of its filled states, over all its element's atoms, and its marks are the means around their 10% and 90% points. Its count includes its share of the bonds, so a formally empty shell has one too.", "Energies are from the Fermi level, and states are counted down to −12 eV, or −17 for Sn 5s and Sn 5p. A shell may have gaps between its marks, so its centre is a mean and needn't be a level. Weight in a distant band can pull a mark far out, and the centre too.", "Densities of states are of both spins, and are converged to about 5%, except beside narrow peaks and in dips. Those at the Fermi level are averaged over about 0.1 eV, so beside a steep edge they take in its tail.", "The rest of the states lies in shells that aren't named, such as most elements' outer s, or in no orbital, as between the atoms. Most metals' empty p shells aren't projected on, so their neighbours' counts and shares take in part of that weight.", "These states are calculated without spin–orbit coupling, which would split Sn 5p.", "The remaining notes are on the crystal's structure and ground state.", "r²SCAN puts grey tin, the reference for Sn, about 0.1 eV per atom too far below white tin, the metal (against the real difference in Mehl et al., arXiv:2010.07168). So a metal's formation energy can be about 0.1 eV too high for each Sn atom, as our fit to measured intermetallics also finds, with a wide scatter. That changes its energy above the hull only where elemental Sn is a competing phase."], "values": {"filled_shells": {"Ag 4d": {"electrons_per_atom": 9.8, "centre_eV": -5.36, "lower_mark_eV": -6.4, "upper_mark_eV": -3.9}, "Cu 3d": {"electrons_per_atom": 9.8, "centre_eV": -3.08, "lower_mark_eV": -4.0, "upper_mark_eV": -2.4}, "Sn 5s": {"electrons_per_atom": 1.6, "centre_eV": -7.78, "lower_mark_eV": -9.8, "upper_mark_eV": -1.8}, "Sn 5p": {"electrons_per_atom": 3.4, "centre_eV": -3.58, "lower_mark_eV": -6.7, "upper_mark_eV": -0.7}}, "states_at_the_fermi_level_per_eV_per_atom": 0.22, "mean_states_per_eV_per_atom_in_ranges_from_the_fermi_level": {"−1.5 to 0 eV": 0.29, "−0.3 to 0 eV": 0.24, "0 to 0.3 eV": 0.21, "0 to 1.5 eV": 0.24}, "shares_at_the_fermi_level_percent": {"Sn 5p": 49, "Ag 4d": 9, "Sn 5s": 8, "Cu 3d": 8, "the rest": 26}, "states_at_the_fermi_level_per_eV_per_atom_of_its_element": {"Ag 4d": 0.042, "Cu 3d": 0.068, "Sn 5s": 0.075, "Sn 5p": 0.43}}, "structure": {"cell": {"a": 6.531}, "sites": [["Ag", "4a", 0, 0, 0], ["Ag", "4c", 0.25, 0.25, 0.25], ["Cu", "4b", 0.5, 0.5, 0.5], ["Sn", "4d", 0.75, 0.75, 0.75]], "relaxed_in": "r²SCAN", "starting_structure": "a calculated one from the Open Quantum Materials Database"}, "ground_state": {"method": "r²SCAN", "program": "our DFT code", "energy_above_hull_meV_per_atom": 118, "magnetic_order": "none"}, "notes_on_the_results": {"notes": ["Within 1.5 eV of the Fermi level the density of states, per eV and atom and averaged over about 0.1 eV, is highest (0.40) at the upper end of that range. Within 1.5 eV of the Fermi level it is lowest (0.19) at +0.50 eV."]}, "run_times": {"this_property": ["Our DFT code, r²SCAN single point with density of states (4 atoms, 10×10×10 k-mesh, 17×17×17 k-mesh for the density of states): 25 s on 4 vCPUs (Intel Xeon)."]}}